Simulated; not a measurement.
{"series": "Al(EtCp)Cl* (EtCp is ethylcyclopentadienyl, C7H9), on the clean faces of conductors", "what_changes": "the face", "about": "These values are gathered from the members' own records, and the series may have further members that aren't given here. A pair of members is compared in the methods that have both. The methods disagree on it if two put it in opposite orders, each by more than any stated margin, and it's otherwise too close to tell if one is within that margin. Signs are counted likewise. A percentage is null where the mean size is within the margin. Agreement between methods doesn't show that they're right.", "quantities": [{"quantity": "the energy of Al(solid) + 7 CH4(g) + HCl(g) → Al(EtCp)Cl* + 10 H2(g), in eV", "methods_and_checks": ["Plane-wave PAW DFT. rev-vdW-DF2 made the structures and vibrations, from starts that learned potentials proposed, and r²SCAN+rVV10, optB88-vdW and RPBE are single points on those structures. optB88-vdW is close kin to rev-vdW-DF2, so their agreement shows little, and RPBE has no dispersion, so it binds large fragments too weakly. A star marks what is adsorbed. Each fragment is alone in its cell on a clean face, where a film that grows is crowded and rough. Energies are electronic, with no zero-point energy unless they say so. Against 9 binding energies of H, O and small molecules on Ru, Rh and Ir, derived from measurements, the mean absolute error was 0.33 eV (29% of the mean size) in rev-vdW-DF2, 0.49 (43%) in r²SCAN+rVV10, 0.33 (29%) in optB88-vdW and 0.29 (25%) in RPBE. In rev-vdW-DF2, all of them were too strong. RPBE's error is mostly that of NH₃ and two alkanes, which it binds too weakly or not at all. In rev-vdW-DF2, 7 differences between them of over 0.2 eV (0.61 on average) were 25% off, and 100% had the right sign. So rev-vdW-DF2 missed our pass mark (0.2 eV and 25%, with differences under 50% off and 85% right in sign). Trends between faces are barely tested. No measured case had a halogen, a precursor or a large ligand, or was on Mo or a compound. In all 26 whole reactions that were checked against tabulated enthalpies (of metal halides, carbonyls and RuO₄), all four methods put the way from the gaseous precursor to the film too far uphill, by a mean 1.6 to 1.9 eV a molecule (47% to 57% of the mean size). Their spread doesn't show this error, and how it's shared among the steps is unknown."], "members": [{"member": "CoAl(110)", "note": "It has a ring that lies on the slab, and holds its Al by only one carbon, so it's well on the way to splitting.", "rev-vdW-DF2": 2.88, "r²SCAN+rVV10": 3.32, "optB88-vdW": 2.89, "RPBE": 5.68}, {"member": "IrAl(110)", "note": "It has a ring that lies on the slab, and holds its Al by only one carbon, so it's well on the way to splitting.", "rev-vdW-DF2": 2.61, "r²SCAN+rVV10": 2.99, "optB88-vdW": 2.65, "RPBE": 5.36}, {"member": "NiAl(100)", "note": "It has a ring that lies on the slab, and holds its Al by only one carbon, so it's well on the way to splitting. In DFT 1 of its 6 starts didn't stay whole, and the lowest of those became AlCl* + (EtCp)*, so this minimum may be a high and short-lived one, whose energy is no guide to how strongly the face binds it.", "rev-vdW-DF2": 3.29, "r²SCAN+rVV10": 4.12, "optB88-vdW": 3.02, "RPBE": 6.07}, {"member": "NiAl(110)", "rev-vdW-DF2": 4.22, "r²SCAN+rVV10": 4.93, "optB88-vdW": 3.99, "RPBE": 6.5}, {"member": "Ni₂Al₃(10-11)", "rev-vdW-DF2": 4.15, "r²SCAN+rVV10": 4.99, "optB88-vdW": 3.87, "RPBE": 6.42}, {"member": "RuAl(100)", "rev-vdW-DF2": 4.56, "r²SCAN+rVV10": 5.42, "optB88-vdW": 4.27, "RPBE": 6.75}, {"member": "RuAl(110)", "note": "It has a ring that lies on the slab, and holds its Al by only one carbon, so it's well on the way to splitting. In DFT 2 of its 5 starts didn't stay whole, and the lowest of those became AlCl* + (EtCp)*, so this minimum may be a high and short-lived one, whose energy is no guide to how strongly the face binds it.", "rev-vdW-DF2": 2.85, "r²SCAN+rVV10": 3.51, "optB88-vdW": 2.82, "RPBE": 5.82}], "agreement": {"margin": 0.05, "all methods but RPBE": {"on_each_member's_sign": {"agree": 7, "disagree": 0}, "on_each_pair's_order": {"agree": 19, "disagree": 2}}, "all methods": {"on_each_member's_sign": {"agree": 7, "disagree": 0}, "on_each_pair's_order": {"agree": 19, "disagree": 2}}, "r²SCAN+rVV10 against rev-vdW-DF2": {"on_each_member's_sign": {"agree": 7, "disagree": 0}, "on_each_pair's_order": {"agree": 19, "disagree": 1, "too_close_to_tell": 1}, "mean_difference": 0.674, "mean_absolute_difference_as_percent_of_the_mean_size": 19.2, "mean_absolute_difference_in_changes_between_members_as_percent_of_their_mean_size": 24.4}, "optB88-vdW against rev-vdW-DF2": {"on_each_member's_sign": {"agree": 7, "disagree": 0}, "on_each_pair's_order": {"agree": 20, "disagree": 0, "too_close_to_tell": 1}, "mean_difference": -0.15, "mean_absolute_difference_as_percent_of_the_mean_size": 4.7, "mean_absolute_difference_in_changes_between_members_as_percent_of_their_mean_size": 18.4}, "RPBE against rev-vdW-DF2": {"on_each_member's_sign": {"agree": 7, "disagree": 0}, "on_each_pair's_order": {"agree": 20, "disagree": 0, "too_close_to_tell": 1}, "mean_difference": 2.58, "mean_absolute_difference_as_percent_of_the_mean_size": 73.5, "mean_absolute_difference_in_changes_between_members_as_percent_of_their_mean_size": 39.6}}}]}